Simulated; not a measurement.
{"material": "amorphous SiO₂/largely crystalline HfO₂ with an oxide layer of 50% Lu and 50% Mo", "family": "dipole layers between amorphous silica and largely crystalline hafnia", "design": {"dopant": "Lu", "codopant": "Mo", "share": 50}, "added_cations_1e14_per_cm2": {"Lu": 3.63, "Mo": 3.63}, "method": "Learned potentials made this structure. NEP89 quenched the two films, and PET-MAD relaxed them, and then, with every mass set to 25 u, melted the middle of the stack at 5000 K, held it at 3200 K for 4.5 ps, cooled it to 1400 K in 9 ps and then to 100 K, and relaxed it. r²SCAN at 500 eV (PAW, Γ point, dipole correction) then relaxed it for up to 12 steps, towards 0.12 eV/Å. Atoms tagged 0 stayed where the potentials put them, and those tagged 2 moved as one body. The undoped stacks' and crystalline oxides' values were calculated beforehand in the DFT code, with the same PAW files. A threshold shift is the vacuum step of a blank, which is the same stack with a layer of HfO₂, less this stack's.", "check_against_measurements": "This method missed its check: for six elements, differences between mean shifts were 0.32 V off, where 0.25 was allowed and predicting no change gives 0.44. That supports a large change's direction, and not its size. The other quantities are unchecked. No measured shift was compared for Lu. No measured shift was compared for Mo.", "limits": "There is no silicon channel, gate metal or fixed charge, and the layer was put at the interface by hand. The potentials have no explicit long-range electrostatics. PET-MAD's energies favour large dipoles more than r²SCAN's do, so it probably exaggerates differences between layers. The slab's free faces can set its gap. The melt's height is fixed by an assumed volume for each oxide, which the added thickness mostly repeats.", "note": "This is one small glass. Its step scatters from glass to glass by 0.6 to 1.2 V, depending on the layer, so only the mean of many is a prediction. A state's shares are as the DFT code divides it among the atoms, and another division would give other shares.", "zero_of_the_shifts": "The blank only adds HfO₂ to HfO₂, which should shift nothing, yet its vacuum step lies 0.26 ± 0.05 V from that of the stack with no layer, for an unknown cause. So the zero of these shifts is unsure by about that much, and those from the blank were mostly more negative than the measured ones. This layer's mean shift is negative from the blank and positive from the stack with no layer, so the calculation doesn't show which way it moves a threshold.", "threshold_shift_of_all_cells_V": {"mean": -0.122, "standard_error": 0.081, "cells": 127, "mean_from_the_stack_with_no_layer": 0.147}, "r2SCAN": {"vacuum_step_hafnia_less_silica_eV": -0.751, "slab_gap_eV": 2.858, "highest_filled_state_shares": {"O": 0.93, "Si": 0.0, "Hf": 0.02, "Mo": 0.01, "Lu": 0.04}, "lowest_empty_state_shares": {"O": 0.39, "Si": 0.0, "Hf": 0.02, "Mo": 0.56, "Lu": 0.03}, "threshold_shift_V": -0.42, "largest_force_left_eV_per_angstrom": 0.063, "dopants": {"Lu": {"effective_coordination_number": 5.3, "oxygen_bond_angstrom": 2.215, "share_of_its_oxygens_on_Si": 0.0, "share_of_its_oxygens_on_Hf": 0.61}, "Mo": {"effective_coordination_number": 3.98, "oxygen_bond_angstrom": 1.788, "share_of_its_oxygens_on_Si": 0.0, "share_of_its_oxygens_on_Hf": 0.41}}, "Si_O_Si_bridges": 48, "oxygens_on_one_Si": 0, "O_O_bonds": 0}, "structure_from_the_learned_potentials": {"cell_angstrom": [10.5, 10.5, 30.0], "elements": "O O O O O Si Si O O O O O O O Si O O Si O O O Si Si Si Si O O Si O O O Si O Si O O O O O O O Si O O O Si O Si O O Si Si O O Si O Si O O Si Si O O O Si O Si O O Si O Si Hf Hf Hf Hf Hf O O O O Hf O O Hf O Hf Hf Hf O O O O Hf O Hf O O O O O O O O O O O O O O O Hf Hf O Hf O Hf O O O Hf O Hf O O O O Hf O Hf O Hf Hf Hf O O O O O O O O O Hf Mo O O O O O Lu Mo O O O Lu Lu Lu O Mo O O O O O Mo O O O O", "tags": "11101111001111100001111010001011000001101101100001000001001011000110000121212121212221212211122211122221221121121221221211112211111121221221221111111111111111111111111111", "positions_angstrom": [[2.818, 8.583, 12.761], [2.319, 7.497, 10.382], [2.161, 4.607, 10.082], [6.349, 4.383, 5.8], [7.072, 8.94, 9.397], [3.074, 7.247, 11.79], [1.847, 4.499, 11.667], [4.668, 7.196, 11.515], [3.03, 7.819, 6.153], [0.044, 4.913, 8.531], [10.376, 0.285, 9.996], [8.02, 3.552, 12.126], [8.582, 9.912, 11.662], [6.076, 5.098, 11.588], [2.401, 10.056, 12.077], [4.617, 9.996, 6.321], [5.6, 1.878, 5.807], [1.66, 4.864, 8.587], [2.139, 3.711, 7.555], [2.406, 5.878, 12.386], [7.341, 7.515, 11.517], [6.508, 3.545, 11.525], [2.454, 8.8, 9.428], [7.954, 4.515, 6.065], [6.086, 6.588, 10.992], [3.749, 8.804, 8.502], [10.024, 2.492, 7.486], [2.183, 3.877, 5.934], [6.491, 2.948, 10.005], [4.959, 3.397, 7.88], [1.022, 10.016, 20.034], [9.494, 3.216, 11.527], [3.728, 3.622, 5.504], [8.817, 10.15, 6.201], [9.662, 0.844, 5.469], [1.021, 2.878, 5.339], [1.15, 9.013, 8.5], [5.366, 2.684, 12.338], [6.251, 6.513, 9.369], [2.187, 6.271, 7.992], [0.245, 4.217, 11.918], [3.902, 2.181, 11.783], [5.723, 0.973, 8.28], [9.499, 8.346, 9.865], [2.621, 10.012, 10.479], [6.803, 7.678, 8.352], [1.872, 5.429, 5.526], [10.202, 9.527, 8.983], [5.679, 7.827, 7.183], [3.379, 0.793, 12.495], [5.149, 3.364, 6.252], [10.038, 2.383, 5.859], [9.385, 9.998, 7.702], [8.171, 4.303, 7.68], [5.798, 0.552, 6.697], [4.078, 2.072, 10.148], [9.48, 3.697, 8.428], [8.848, 3.365, 5.319], [9.829, 1.754, 12.106], [4.233, 8.568, 6.988], [8.112, 8.683, 10.672], [9.294, 3.162, 9.925], [7.244, 10.468, 6.318], [8.555, 5.945, 5.548], [9.135, 7.288, 6.268], [2.751, 3.262, 12.183], [5.296, 2.335, 9.076], [8.223, 7.359, 7.626], [0.26, 7.228, 6.445], [1.817, 6.752, 6.481], [8.934, 8.699, 5.466], [10.005, 0.252, 11.58], [0.923, 1.338, 24.245], [4.91, 4.723, 20.595], [3.518, 3.089, 23.16], [10.365, 8.187, 20.462], [8.766, 6.589, 23.137], [3.654, 3.034, 20.943], [2.401, 4.837, 22.865], [8.936, 8.507, 18.942], [7.646, 4.84, 22.852], [2.382, 3.108, 19.199], [4.889, 3.093, 24.634], [7.331, 10.083, 24.67], [6.183, 1.337, 24.256], [9.044, 10.058, 21.025], [3.519, 6.59, 23.157], [7.49, 3.33, 19.575], [8.764, 10.088, 23.136], [2.075, 3.086, 24.681], [5.673, 4.342, 16.171], [1.135, 6.497, 20.898], [6.302, 7.52, 17.632], [6.183, 4.838, 24.254], [10.133, 3.088, 24.612], [0.927, 4.836, 24.247], [6.733, 8.113, 20.219], [6.484, 5.232, 19.452], [5.426, 10.067, 19.263], [4.928, 1.345, 22.675], [4.928, 8.339, 22.673], [7.332, 6.589, 24.668], [2.074, 6.589, 24.674], [3.903, 9.618, 16.875], [7.647, 8.338, 22.849], [10.175, 1.342, 22.655], [3.883, 10.194, 21.141], [7.058, 1.296, 20.027], [10.176, 8.342, 22.657], [6.178, 9.498, 15.09], [3.578, 4.802, 19.095], [6.185, 8.336, 24.252], [7.843, 6.704, 18.995], [7.331, 3.09, 24.67], [0.927, 8.34, 24.245], [3.98, 6.598, 20.939], [3.516, 10.092, 23.156], [4.887, 10.092, 24.628], [9.264, 0.635, 18.68], [2.072, 10.089, 24.678], [2.453, 10.054, 18.5], [6.155, 3.22, 21.083], [5.01, 1.39, 20.434], [3.242, 8.335, 19.157], [10.134, 6.59, 24.611], [4.887, 6.59, 24.633], [9.008, 3.023, 20.92], [4.803, 8.504, 20.532], [9.137, 8.903, 14.99], [2.377, 6.466, 19.215], [4.807, 7.479, 15.694], [10.377, 4.788, 20.561], [8.764, 3.089, 23.137], [10.324, 1.178, 20.417], [2.4, 1.341, 22.862], [10.176, 4.837, 22.659], [8.09, 2.712, 17.64], [2.402, 8.342, 22.864], [4.926, 4.843, 22.674], [0.52, 7.364, 18.685], [10.131, 10.094, 24.61], [7.647, 1.338, 22.859], [9.01, 6.618, 20.909], [7.498, 9.965, 19.406], [5.662, 9.087, 16.631], [2.325, 6.428, 17.165], [0.992, 2.935, 20.698], [10.369, 3.644, 16.481], [3.318, 1.278, 19.044], [5.264, 1.516, 16.142], [2.657, 7.931, 15.88], [4.854, 2.947, 16.95], [8.985, 4.848, 19.075], [9.705, 0.948, 16.013], [0.77, 1.901, 18.396], [9.608, 9.449, 17.038], [6.599, 6.206, 15.913], [0.117, 5.748, 17.172], [0.512, 6.854, 15.237], [9.755, 2.171, 17.235], [5.46, 2.809, 18.681], [8.545, 6.48, 17.058], [3.094, 3.112, 17.044], [0.814, 10.214, 12.409], [10.012, 7.529, 12.638], [9.523, 7.341, 14.249], [8.06, 6.302, 14.328], [7.283, 9.86, 17.351], [1.088, 4.736, 18.886], [1.309, 9.479, 16.967]]}, "structure_after_r2SCAN": {"cell_angstrom": [10.5, 10.5, 30.0], "elements": "O O O O O Si Si O O O O O O O Si O O Si O O O Si Si Si Si O O Si O O O Si O Si O O O O O O O Si O O O Si O Si O O Si Si O O Si O Si O O Si Si O O O Si O Si O O Si O Si Hf Hf Hf Hf Hf O O O O Hf O O Hf O Hf Hf Hf O O O O Hf O Hf O O O O O O O O O O O O O O O Hf Hf O Hf O Hf O O O Hf O Hf O O O O Hf O Hf O Hf Hf Hf O O O O O O O O O Hf Mo O O O O O Lu Mo O O O Lu Lu Lu O Mo O O O O O Mo O O O O", "tags": "11101111001111100001111010001011000001101101100001000001001011000110000121212121212221212211122211122221221121121221221211112211111121221221221111111111111111111111111111", "positions_angstrom": [[2.841, 8.521, 12.748], [2.328, 7.468, 10.35], [2.17, 4.586, 10.073], [6.349, 4.383, 5.8], [7.047, 8.946, 9.388], [3.099, 7.202, 11.735], [1.86, 4.462, 11.658], [4.686, 7.174, 11.46], [3.03, 7.819, 6.153], [0.044, 4.913, 8.531], [10.395, 0.27, 10.004], [8.021, 3.481, 12.12], [8.596, 9.896, 11.65], [6.109, 5.079, 11.571], [2.415, 10.021, 12.088], [4.617, 9.996, 6.321], [5.6, 1.878, 5.807], [1.66, 4.864, 8.587], [2.139, 3.711, 7.555], [2.468, 5.832, 12.354], [7.348, 7.511, 11.487], [6.516, 3.515, 11.516], [2.452, 8.789, 9.422], [7.954, 4.515, 6.065], [6.11, 6.567, 10.967], [3.749, 8.804, 8.502], [10.024, 2.492, 7.486], [2.183, 3.877, 5.934], [6.489, 2.938, 9.992], [4.959, 3.397, 7.88], [1.256, 9.692, 19.424], [9.507, 3.19, 11.527], [3.728, 3.622, 5.504], [8.817, 10.15, 6.201], [9.662, 0.844, 5.469], [1.021, 2.878, 5.339], [1.15, 9.013, 8.5], [5.367, 2.665, 12.324], [6.272, 6.491, 9.347], [2.187, 6.271, 7.992], [0.257, 4.2, 11.917], [3.908, 2.145, 11.78], [5.723, 0.973, 8.28], [9.471, 8.346, 9.82], [2.629, 9.976, 10.493], [6.803, 7.678, 8.352], [1.872, 5.429, 5.526], [10.202, 9.527, 8.983], [5.679, 7.827, 7.183], [3.402, 0.752, 12.495], [5.149, 3.364, 6.252], [10.038, 2.383, 5.859], [9.385, 9.998, 7.702], [8.171, 4.303, 7.68], [5.798, 0.552, 6.697], [4.078, 2.046, 10.143], [9.48, 3.697, 8.428], [8.848, 3.365, 5.319], [9.871, 1.735, 12.102], [4.233, 8.568, 6.988], [8.105, 8.688, 10.65], [9.304, 3.153, 9.923], [7.244, 10.468, 6.318], [8.555, 5.945, 5.548], [9.135, 7.288, 6.268], [2.745, 3.214, 12.165], [5.29, 2.33, 9.075], [8.223, 7.359, 7.626], [0.26, 7.228, 6.445], [1.817, 6.752, 6.481], [8.934, 8.699, 5.466], [10.024, 0.226, 11.589], [1.166, 1.011, 23.65], [5.154, 4.41, 20.001], [3.76, 2.761, 22.565], [10.593, 7.871, 19.867], [9.008, 6.261, 22.542], [3.898, 2.723, 20.348], [2.644, 4.51, 22.27], [9.156, 8.187, 18.344], [7.889, 4.512, 22.257], [2.626, 2.796, 18.607], [5.131, 2.765, 24.039], [7.573, 9.755, 24.075], [6.425, 1.009, 23.661], [9.278, 9.732, 20.428], [3.761, 6.263, 22.562], [7.731, 3.001, 18.967], [9.006, 9.761, 22.541], [2.317, 2.758, 24.086], [5.863, 4.047, 15.55], [1.371, 6.19, 20.297], [6.565, 7.244, 17.019], [6.425, 4.511, 23.659], [10.375, 2.76, 24.017], [1.17, 4.508, 23.652], [6.967, 7.78, 19.614], [6.726, 4.904, 18.848], [5.66, 9.759, 18.713], [5.17, 1.017, 22.08], [5.171, 8.011, 22.078], [7.574, 6.261, 24.073], [2.316, 6.261, 24.079], [4.198, 9.317, 16.311], [7.89, 8.01, 22.254], [10.417, 1.014, 22.06], [4.09, 9.861, 20.538], [7.3, 0.979, 19.447], [10.418, 8.015, 22.062], [6.418, 9.174, 14.435], [3.831, 4.482, 18.496], [6.427, 8.008, 23.657], [8.085, 6.373, 18.396], [7.573, 2.762, 24.075], [1.169, 8.012, 23.65], [4.219, 6.269, 20.359], [3.758, 9.764, 22.562], [5.129, 9.764, 24.034], [9.498, 0.304, 18.086], [2.315, 9.762, 24.083], [2.759, 9.716, 17.954], [6.389, 2.9, 20.475], [5.249, 1.07, 19.851], [3.522, 7.984, 18.567], [10.376, 6.262, 24.016], [5.13, 6.262, 24.038], [9.248, 2.692, 20.316], [5.051, 8.172, 19.957], [9.28, 8.574, 14.549], [2.625, 6.142, 18.608], [5.048, 7.167, 15.077], [10.627, 4.465, 19.972], [9.007, 2.762, 22.542], [10.554, 0.866, 19.818], [2.642, 1.013, 22.267], [10.418, 4.509, 22.064], [8.329, 2.38, 17.046], [2.645, 8.015, 22.269], [5.168, 4.516, 22.079], [0.737, 7.05, 18.088], [10.374, 9.767, 24.016], [7.889, 1.01, 22.264], [9.241, 6.297, 20.311], [7.727, 9.654, 18.812], [5.954, 8.804, 16.004], [2.566, 6.133, 16.578], [1.241, 2.621, 20.122], [10.602, 3.347, 15.846], [3.55, 0.968, 18.465], [5.43, 1.247, 15.432], [2.937, 7.661, 15.296], [5.073, 2.636, 16.33], [9.241, 4.522, 18.487], [10.007, 0.632, 15.435], [0.956, 1.645, 17.834], [9.93, 9.161, 16.521], [6.818, 5.9, 15.32], [0.348, 5.423, 16.596], [0.715, 6.546, 14.707], [10.005, 1.886, 16.631], [5.706, 2.45, 18.045], [8.768, 6.103, 16.466], [3.315, 2.789, 16.465], [0.83, 10.167, 12.411], [10.243, 7.354, 12.179], [9.725, 7.052, 13.766], [8.313, 5.953, 13.746], [7.503, 9.6, 16.749], [1.342, 4.426, 18.3], [1.608, 9.193, 16.417]]}, "run_times": ["melt and quench of 2 cells with the learned potential PET-MAD, 64 runs (170 atoms): 2,502 to 6,261 s each on 4 vCPUs (AMD EPYC, Intel Xeon).", "r²SCAN relaxation, 128 runs (170 atoms): 121 to 1,230 s each on 16 vCPUs (AMD EPYC, Intel Xeon).", "HSE06 single point, 4 runs (170 atoms): 420 to 879 s each on 16 vCPUs (AMD EPYC)."]}